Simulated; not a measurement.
{"formula": "TaV3Te8", "space_group": "R-3m", "property": "Bader charges", "method": {"name": "r²SCAN+rVV10, with Bader's analysis of the density", "program": "our DFT code", "known_error": "In our tests on over 100 crystals, our DFT code's and VASP's mean charges of an element differed by 0.01 e in the median, and by about 0.3 e at most, in perchlorates, where our DFT code's match a calculation with all the electrons."}, "notes": ["Sites are numbered by element in the order of the structure's list, and are given only where an element's atoms differ by 0.05 e or more.", "A Bader charge is not an oxidation state: in a salt it's usually smaller, and in an alloy it also counts how the atoms share the space.", "Our own script averages the atoms' charges, and gives any maximum of the density on a bond between two like atoms of a non-metal or metalloid to those atoms.", "Electrons between the atoms, as in an electride, count as an atom's unless the density has a maximum there.", "The values leave out spin–orbit coupling.", "The remaining notes are on the crystal's structure and ground state.", "r²SCAN+rVV10 can give a metal moments that are too large, or that the real one lacks, and can choose the wrong order."], "caution": "The crystal's structure or ground state is in some doubt; see the notes after the results.", "values": {"mean_charges_e": {"Ta": 1.4, "V": 1.13, "Te": -0.6}, "charges_of_unlike_sites_e": {"Te1": -0.65, "Te2": -0.6, "Te3": -0.58, "Te4": -0.6}, "mean_basin_volumes_Å3": {"Ta": 15.5, "V": 11.5, "Te": 34.6}}, "structure": {"cell": {"a": 7.388, "c": 41.453}, "sites": [["Ta", "6c", 0, 0, 0.2492], ["V", "18h", 0.1499, 0.8501, 0.0832], ["Te", "6c", 0, 0, 0.1286], ["Te", "6c", 0, 0, 0.3812], ["Te", "18h", 0.1616, 0.8384, 0.4566], ["Te", "18h", 0.1658, 0.8342, 0.9597]], "relaxed_in": "r²SCAN+rVV10", "starting_structure": "a calculated one from the Alexandria database"}, "ground_state": {"method": "r²SCAN+rVV10", "program": "our DFT code", "energy_above_hull_meV_per_atom": 65, "magnetic_order": "ferromagnetic", "kind_of_order_is_decided_in_this_method": false}, "notes_on_the_results": {"notes": ["The remaining notes are on the crystal's structure and ground state.", "The crystal's relaxation began in space group R-3m with 12 atoms in the primitive cell, and didn't keep that symmetry.", "The magnetic order is undecided, since the lowest states are too close to rank with confidence."]}, "run_times": {"this_property": ["Our DFT code, r²SCAN+rVV10 single point with Bader charges (48 atoms, 100 k-points, spin-polarised): 20 min on 16 vCPUs (AMD EPYC)."]}}